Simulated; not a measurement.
{"formula": "Fe2N", "space_group": "P-1", "property": "relaxed structure and formation energy", "method": {"name": "r²SCAN", "program": "dft", "known_error": "On magnetic metals in our tests, it missed measured formation enthalpies by 0.08 eV per atom and volumes by 2% on average. Its competing phases and elements may have used one too. Put on one zero, their energies agreed within 0.13 meV per atom in nine of ten, but about one magnetic run in fifty ended in another state."}, "notes": ["A learned potential took the relaxation's first steps, and DFT finished it. No distortion of lower symmetry was looked for, except any that an order of spins or orbitals brings, so the crystal may be unstable against one.", "The hull is built from a list of measured and predicted phases of these elements, in the same method. Most of those were relaxed by a learned potential and then loosely by DFT, which in a few left the potential's cell as it was.", "In our tests the cohesive energies of 22 transition metals missed by 0.4 eV per atom on average, and a compound carries its elements' errors in proportion.", "The states at the Fermi level are averaged over about 0.1 eV.", "A label such as Fe1 counts that element's sites, in the structure's order.", "r²SCAN can give a metal moments that are too large, or that the real one lacks, and can choose the wrong order."], "values": {"formation_energy_eV_per_atom": -0.024, "energy_above_hull_meV_per_atom": 88, "cohesive_energy_eV_per_atom": 4.73, "band_gap_eV": 0.0, "states_at_fermi_level_per_eV_per_atom": 0.47, "unenhanced_sommerfeld_coefficient_mJ_per_K2_per_mol_of_atoms": 1.11, "density_g_per_cm3": 6.81, "volume_Å3_per_atom": 10.22, "magnetic_order": "ferrimagnetic", "kind_of_order_is_decided_in_this_method": true, "net_moment_μB_per_formula_unit": 3.14, "dimensions_of_bonding": 3, "is_polar": false, "nearest_neighbours_Å": {"Fe–N": 1.85}, "neighbours": {"Fe1": "3 N (1 at 2.02, 1 at 2.04 and 1 at 2.06 Å) and 12 Fe at 2.58 to 2.96 Å", "Fe2": "3 N (1 at 1.92, 1 at 1.98 and 1 at 2.08 Å) and 11 Fe at 2.59 to 2.90 Å", "Fe3": "3 N (1 at 1.85, 1 at 1.94 and 1 at 1.96 Å) and 12 Fe at 2.62 to 2.96 Å", "Fe4": "3 N (1 at 1.97, 1 at 2.01 and 1 at 2.02 Å) and 11 Fe at 2.62 to 2.88 Å", "N1": "6 Fe at 1.92 to 2.02 Å [NFe₆ octahedron, angles 82 to 97°]", "N2": "6 Fe at 1.85 to 2.08 Å [NFe₆ octahedron, uneven bonds, angles 84 to 99°]"}, "lowest_mixture_of_other_formulas": [{"formula": "FeN", "space_group": "F-43m", "share_of_atoms": 0.571, "formation_energy_eV_per_atom": -0.15, "structure_is_from": "the Materials Project"}, {"formula": "Fe8N", "space_group": "I4/mmm", "share_of_atoms": 0.429, "formation_energy_eV_per_atom": -0.06, "structure_is_from": "the Materials Project"}], "energy_above_that_mixture_meV_per_atom": 88}, "measured": ["The measured quadrupole splitting of its Fe atoms is 0.28 mm/s, at room temperature, by Mössbauer spectroscopy, on a powder, for the crystal whose published structure has space group Pbcn (Delgass, DOE/PC/50804-8, 1985).", "Measured on Fe2N (phase not stated): density 7.08 g/cm³ (X-ray density).", "Measured on Fe2N (phase not stated): formation enthalpy -3.762 kJ/mol, or -0.013 eV/atom (298 K).", "Measured on Fe2N (phase not stated): formation enthalpy -0.013 eV/atom (298 K).", "Measured on Fe2N (phase not stated): formation enthalpy -3.762 kJ/mol (298 K).", "Measured on Fe2N (ζ, Pbcn): saturation moment per atom 0.033 μB.", "Measured on Fe2N (P-31m): volume 9.75 Å³/atom (diffraction)."], "structure": {"cell": {"a": 4.421, "b": 4.931, "c": 5.632, "alpha": 87.57, "beta": 89.12, "gamma": 89.86}, "sites": [["Fe", "2i", 0.2328, 0.0753, 0.1154], ["Fe", "2i", 0.239, 0.612, 0.8837], ["Fe", "2i", 0.2585, 0.5782, 0.3836], ["Fe", "2i", 0.2645, 0.073, 0.6258], ["N", "2i", 0.0036, 0.2587, 0.3777], ["N", "2i", 0.4965, 0.7352, 0.1419]], "relaxed_in": "r²SCAN", "before_relaxation": {"source": "a calculated one from the Materials Project", "space_group": "Pbcn", "cell": {"a": 4.347, "b": 5.468, "c": 4.746}, "sites": [["Fe", "8d", 0.2492, 0.1266, 0.0847], ["N", "4c", 0, 0.8651, 0.25]]}}, "notes_on_the_results": {"notes": ["The crystal's relaxation began in space group Pbcn with 12 atoms in the primitive cell, and didn't keep that symmetry.", "The formation energy is relative to ferromagnetic bcc Fe and N₂ molecules.", "Another structure of this formula, one from the Materials Project in space group Pbcn, lies 16 meV per atom above the crystal."]}, "run_times": {"relaxation_and_ground_state": ["r²SCAN single point, 2 runs (12 atoms): 10 s (360 k-points, light settings) and 17 s (96 k-points, spin-polarised) on 4 vCPUs (AMD EPYC).", "r²SCAN single point, 62 runs (spin-polarised): from 5 s (12 atoms, 384 k-points, light settings) to 33 s (12 atoms, 360 k-points, light settings) on 16 vCPUs (AMD EPYC), summing to 16 min.", "r²SCAN relaxation, 11 runs (spin-polarised): from 12 s (12 atoms, 300 k-points, 4 steps) to 52 s (24 atoms, 180 k-points, 10 steps) on 16 vCPUs (AMD EPYC), summing to 5.5 min.", "r²SCAN single point with band energies, 2 runs (12 atoms, 720 k-points, bands at 437 k-points, spin-polarised): 45 s each on 16 vCPUs (AMD EPYC).", "Together these used 6.2 vCPU-hours."]}}